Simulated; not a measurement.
{"formula": "NiTi(PO4)2", "space_group": "P2_1/m", "property": "electronic permittivity and Born charges", "method": {"name": "HSE06 perturbation theory, with the ions held, on the structure from r²SCAN+U (U = 2.4 eV on Ni and 1.4 eV on Ti), in its magnetic order and averaged over that order's domains", "program": "dft", "known_error": "In our tests of HSE06 on 15 magnetic insulators, beside four in which it gave no value or didn't finish, the electronic permittivity was typically 6% from the measured one, and no crystal's mean error was much over 10%, except in two compounds of Eu, whose values were 20 and 51% too high."}, "notes": ["The indices and the reflectance, at normal incidence, hold well below the gap and above the vibrations, and the polarisability is by Clausius and Mossotti's relation. A single permittivity is a mean over directions, and the single index and the reflectance follow from the mean electronic permittivity. The principal indices are listed lowest first, and the birefringence is their spread.", "Tensors have x along a and y in the plane of a and b, and a Born tensor is that of the atom at its site's listed position, with a row for each direction of the field. An element's sites are numbered in the structure's order.", "The structure's stability wasn't tested in HSE06.", "The remaining notes are on the crystal's structure and ground state.", "In our tests on oxides of divalent Mn or Ni, the gap in r²SCAN with a U was mostly too narrow, by up to 1.8 eV.", "r²SCAN+U can choose the wrong magnetic order, or give one to a crystal that really has none."], "structure": {"cell": {"a": 4.815, "b": 5.795, "c": 9.826, "beta": 91.04}, "sites": [["Ni", "2e", 0.0485, 0.25, 0.2726], ["Ti", "2e", 0.4592, 0.25, 0.7728], ["P", "2e", 0.5763, 0.25, 0.0951], ["P", "2e", 0.8798, 0.25, 0.5924], ["O", "2e", 0.1887, 0.25, 0.6323], ["O", "2e", 0.2674, 0.25, 0.1073], ["O", "2e", 0.6539, 0.25, 0.9435], ["O", "2e", 0.8362, 0.25, 0.4423], ["O", "4f", 0.2709, 0.5482, 0.3319], ["O", "4f", 0.2784, 0.5412, 0.8313]], "relaxed_in": "r²SCAN+U (U = 2.4 eV on Ni and 1.4 eV on Ti)", "starting_structure": "a calculated one from the Materials Project"}, "values": {"electronic_permittivity": 3.41, "refractive_index": 1.85, "principal_refractive_indices": [1.827, 1.833, 1.876], "birefringence": 0.05, "reflectance_below_the_gap": 0.088, "electronic_polarisability_Å3_per_formula_unit": 14.6, "electronic_permittivity_tensor": [[3.36, 0, 0.06], [0, 3.36, 0], [0.06, 0, 3.5]], "born_charges_e": [{"site": "Ni", "mean": 2.4, "tensor": [[2.44, 0, 0.09], [0, 2.51, 0], [-0.23, 0, 2.27]]}, {"site": "Ti", "mean": 4.92, "tensor": [[4.65, 0, 0.41], [0, 5.02, 0], [0.64, 0, 5.08]]}, {"site": "P1", "mean": 4.08, "tensor": [[2.96, 0, 0.37], [0, 4.52, 0], [-0.24, 0, 4.77]]}, {"site": "P2", "mean": 3.93, "tensor": [[4.72, 0, -0.39], [0, 2.52, 0], [0.49, 0, 4.54]]}, {"site": "O1", "mean": -2.21, "tensor": [[-3.58, 0, -1.58], [0, -0.92, 0], [-1.52, 0, -2.11]]}, {"site": "O2", "mean": -1.53, "tensor": [[-1.96, 0, 0.38], [0, -1.19, 0], [0.6, 0, -1.43]]}, {"site": "O3", "mean": -2.08, "tensor": [[-1.02, 0, -0.37], [0, -1.18, 0], [-0.38, 0, -4.05]]}, {"site": "O4", "mean": -1.75, "tensor": [[-1.24, 0, 0.19], [0, -1.01, 0], [0.11, 0, -3.0]]}, {"site": "O5", "mean": -1.82, "tensor": [[-2.04, -0.2, 0.78], [-0.39, -1.89, -0.13], [0.55, -0.02, -1.54]]}, {"site": "O6", "mean": -2.06, "tensor": [[-1.45, 0.27, -0.32], [0.29, -3.24, -0.82], [-0.29, -0.67, -1.49]]}]}, "ground_state": {"method": "r²SCAN+U", "program": "dft", "energy_above_hull_meV_per_atom": 32, "magnetic_order": "antiferromagnetic"}, "notes_on_the_results": {"notes": ["The remaining notes are on the crystal's structure and ground state.", "Another structure of this formula, one from the Materials Project in space group R3, lies 8 meV per atom below the crystal."]}, "run_times": {"this_property": ["HSE06 single point (48 atoms, 8 k-points, spin-polarised): 1.9 min on 16 vCPUs (Intel Xeon).", "HSE06 DFPT permittivity and Born charges with their ground state (48 atoms, 8 k-points, further k-points of its own for the field's response, spin-polarised): 21 min on 32 vCPUs (Intel Xeon).", "Together these used 12 vCPU-hours."]}}